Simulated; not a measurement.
{"formula": "NaCd4P3", "space_group": "R-3m", "property": "relaxed structure and formation energy", "method": {"name": "r²SCAN", "program": "dft", "known_error": "On compounds other than oxides and halides in our tests, it missed measured formation enthalpies by 0.06 eV per atom and volumes by 1.6% on average. Its competing phases and elements may have used any of our builds. Put on one zero, their energies agreed within 0.13 meV per atom in nine of ten, but about one magnetic run in fifty ended in another state."}, "notes": ["The hull is built from a list of measured and predicted phases of these elements, in the same method. Most of those were relaxed by a learned potential and then loosely by DFT, which in a few left the potential's cell as it was.", "A label such as Cd1 counts that element's sites, in the structure's order.", "The formation energy is relative to bcc Na, hcp Cd and black P (measured enthalpies usually start from red P or else from white P, which lies higher).", "Our list of phases has no other structure of this formula, so none was compared."], "caution": "Some of these results are doubtful; see the notes after them.", "values": {"formation_energy_eV_per_atom": -0.27, "energy_above_hull_meV_per_atom": 0, "cohesive_energy_eV_per_atom": 2.21, "band_gap_eV": 0.39, "gap_is_direct": true, "least_direct_gap_eV": 0.39, "density_g_per_cm3": 5.15, "volume_Å3_per_atom": 22.79, "magnetic_order": "none", "dimensions_of_bonding": 3, "is_polar": false, "nearest_neighbours_Å": {"Cd–P": 2.55, "Na–P": 3.12}, "neighbours": {"Na": "6 P at 3.12 Å [NaP₆ octahedron]", "Cd1": "4 P (1 at 2.59 and 3 at 2.75 Å) and 6 Cd (3 at 3.31 and 3 at 3.38 Å) [CdP₄ tetrahedron, angles 104 to 114°]", "Cd2": "4 P (3 at 2.55 and 1 at 3.29 Å) and 3 Cd at 3.31 Å [CdP₄, with angles of 100 and 117°]", "P1": "8 Cd (6 at 2.75 and 2 at 3.29 Å)", "P2": "4 Cd (3 at 2.55 and 1 at 2.59 Å) and 3 Na at 3.12 Å"}, "shortest_distances_of_other_pairs_Å": {"Na–Cd": 3.4}, "lowest_mixture_of_other_formulas": [{"formula": "Cd3P2", "space_group": "P4_2/nmc", "share_of_atoms": 0.625, "formation_energy_eV_per_atom": -0.15, "structure_is_from": "the Materials Project"}, {"formula": "NaCdP", "space_group": "Pnma", "share_of_atoms": 0.375, "formation_energy_eV_per_atom": -0.456, "structure_is_by_analogy": true}], "energy_above_that_mixture_meV_per_atom": -5}, "measured": ["Measured on NaCd4P3 (R-3m): band gap 1.0 eV (nanostructure, diffuse reflectance)."], "structure": {"cell": {"a": 4.346, "c": 33.447}, "sites": [["Na", "3a", 0, 0, 0], ["Cd", "6c", 0, 0, 0.2005], ["Cd", "6c", 0, 0, 0.4018], ["P", "3b", 0, 0, 0.5], ["P", "6c", 0, 0, 0.278]], "relaxed_in": "r²SCAN", "before_relaxation": {"source": "a calculated one from the Open Quantum Materials Database", "space_group": "R-3m", "cell": {"a": 4.358, "c": 33.276}, "sites": [["Na", "3a", 0, 0, 0], ["Cd", "6c", 0, 0, 0.2004], ["Cd", "6c", 0, 0, 0.4024], ["P", "3b", 0, 0, 0.5], ["P", "6c", 0, 0, 0.2788]]}}, "notes_on_the_results": {"notes": ["A learned potential took the relaxation's first steps, and DFT finished it. Its relaxation looked for no distortion of lower symmetry, except any that an order of spins or orbitals brings. A separate calculation of its harmonic phonons, in the same method, gave an imaginary mode. That may mean that the crystal would distort at 0 K. These values are for the structure as given.", "With a gap as narrow as this crystal's, r²SCAN can put the wrong valley lowest, as it does in Ge.", "Through its 6 P, Na shares edges with 6 Na and 6 Cd, and corners with 12 Cd. Through its 4 P, Cd1 shares edges with 6 Cd, and corners with 3 Na and 12 Cd (Cd–P–Cd 104 to 180°). Through its 4 P, Cd2 shares edges with 3 Na and 3 Cd, and corners with 3 Na and 10 Cd (Cd–P–Cd 114 to 180°).", "The relaxed crystal is itself among the listed phases, one built by analogy with a form of NaCd₄As₃.", "No moments survive from a start with parallel spins.", "The band gap is direct, at Γ.", "In r²SCAN, a gap as narrow as this crystal's is often half the real one, or less."]}, "run_times": {"relaxation_and_ground_state": ["r²SCAN single point, 5 runs (8 atoms): from 5 s (100 k-points, light settings) to 11 s (392 k-points) on 4 vCPUs (AMD EPYC), summing to 40 s.", "r²SCAN relaxation (8 atoms, 98 k-points, 4 steps): 8 s on 4 vCPUs (AMD EPYC).", "r²SCAN single point with band energies, 2 runs (8 atoms, 144 k-points): 7 s (bands at 7 k-points) and 11 s (bands at 94 k-points) on 4 vCPUs (AMD EPYC).", "Together these used 4.4 vCPU-minutes."]}}